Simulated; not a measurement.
{"formula": "Ti6ON5", "space_group": "C2/m", "property": "orbital make-up of the electronic states", "method": {"name": "r²SCAN, with Löwdin's projections of the states", "program": "our DFT code", "known_error": "In our tests on 61 crystals, our DFT code and VASP agreed within 0.05 eV on a centre and 1 point on a share nine times in ten, but another choice of orbitals often changes a share by 10 to 60% of itself, and typically moves a centre by 0.1 eV, or by 0.3 for an early metal's d and 0.7 for a metal's p."}, "notes": ["Our DFT code projects the states on free atoms' orbitals, made orthogonal by Löwdin's method, and our own script averages over energy, so counts and shares are approximate.", "A shell's centre is the mean energy of the middle 80% of its filled states, over all its element's atoms, and its marks are the means around their 10% and 90% points. Its count includes its share of the bonds, so a formally empty shell has one too.", "What a shell has below the lowest energy that is counted, as in the 2s bands of N, O and F, is left out, so its count can be short.", "Energies are from the Fermi level, and states are counted down to −12 eV. A shell may have gaps between its marks, so its centre is a mean and needn't be a level. Weight in a distant band can pull a mark far out, and the centre too.", "Densities of states are of both spins, and are converged to about 5%, except beside narrow peaks and in dips. Those at the Fermi level are averaged over about 0.1 eV, so beside a steep edge they take in its tail.", "The rest of the states lies in shells that aren't named, such as most elements' outer s, or in no orbital, as between the atoms. Most metals' empty p shells aren't projected on, so their neighbours' counts and shares take in part of that weight."], "values": {"filled_shells": {"Ti 3d": {"electrons_per_atom": 2.5, "centre_eV": -3.98, "lower_mark_eV": -7.2, "upper_mark_eV": -0.4}, "O 2p": {"electrons_per_atom": 5.0, "centre_eV": -6.81, "lower_mark_eV": -8.0, "upper_mark_eV": -4.6}, "N 2p": {"electrons_per_atom": 4.2, "centre_eV": -5.76, "lower_mark_eV": -7.4, "upper_mark_eV": -4.2}}, "states_at_the_fermi_level_per_eV_per_atom": 0.49, "mean_states_per_eV_per_atom_in_ranges_from_the_fermi_level": {"−1.5 to 0 eV": 0.29, "−0.3 to 0 eV": 0.38, "0 to 0.3 eV": 0.56, "0 to 1.5 eV": 0.72}, "shares_at_the_fermi_level_percent": {"Ti 3d": 87, "N 2p": 9, "O 2p": 2, "the rest": 2}, "states_at_the_fermi_level_per_eV_per_atom_of_its_element": {"Ti 3d": 0.85, "O 2p": 0.1, "N 2p": 0.11}}, "structure": {"cell": {"a": 5.196, "b": 9.009, "c": 5.193, "beta": 109.44}, "sites": [["Ti", "4i", 0.2597, 0, 0.7338], ["Ti", "8j", 0.2391, 0.3261, 0.743], ["O", "2a", 0, 0, 0], ["N", "2d", 0, 0.5, 0.5], ["N", "4g", 0, 0.3343, 0], ["N", "4h", 0, 0.1641, 0.5]], "relaxed_in": "r²SCAN", "starting_structure": "a calculated one from the Alexandria database"}, "ground_state": {"method": "r²SCAN", "program": "our DFT code", "energy_above_hull_meV_per_atom": 3, "magnetic_order": "none"}, "notes_on_the_results": {"notes": ["Within 1.5 eV of the Fermi level the density of states, per eV and atom and averaged over about 0.1 eV, is highest (1.36) at the upper end of that range. Within 1.5 eV of the Fermi level it is lowest (0.20) at the lower end of that range."]}, "run_times": {"this_property": ["Our DFT code, r²SCAN single point with density of states (12 atoms, 448 k-points, 3,150-point k-mesh for the density of states): 34 s on 16 vCPUs (AMD EPYC)."]}}